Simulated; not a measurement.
{"formula": "Ca6In5Sn", "space_group": "Cmmm", "property": "relaxed structure and formation energy", "method": {"name": "r²SCAN", "program": "dft", "known_error": "On alloys and other crystals with few anions or none in our tests, it missed measured formation enthalpies by 0.05 eV per atom and volumes by 1.5% on average. Its competing phases and elements may have used any of our builds. Put on one zero, their energies agreed within 0.13 meV per atom in nine of ten, but about one magnetic run in fifty ended in another state."}, "notes": ["A learned potential took the relaxation's first steps, and DFT finished it. No distortion of lower symmetry was looked for, except any that an order of spins or orbitals brings, so the crystal may be unstable against one.", "The values with spin–orbit coupling rest on a further run, with no atom moved. All the others leave it out.", "The hull is built from a list of measured and predicted phases of these elements, in the same method. Most of those were relaxed by a learned potential and then loosely by DFT, which in a few left the potential's cell as it was.", "The states at the Fermi level are averaged over about 0.1 eV.", "A label such as Ca1 counts that element's sites, in the structure's order.", "The formation energy is relative to fcc Ca, tetragonal In and grey Sn.", "Our list of phases has no other structure of this formula, so none was compared.", "r²SCAN puts grey tin, the reference for Sn, about 0.1 eV per atom too far below white tin, the metal (against the real difference in Mehl et al., arXiv:2010.07168). So a metal's formation energy can be about 0.1 eV too high for each Sn atom, as our fit to measured intermetallics also finds, with a wide scatter. That changes its energy above the hull only where elemental Sn is a competing phase."], "structure": {"cell": {"a": 5.446, "b": 16.396, "c": 7.591}, "sites": [["Ca", "4k", 0, 0, 0.2543], ["Ca", "8n", 0, 0.3359, 0.2496], ["In", "2b", 0.5, 0, 0], ["In", "4i", 0, 0.1681, 0], ["In", "4j", 0, 0.1747, 0.5], ["Sn", "2c", 0.5, 0, 0.5]], "relaxed_in": "r²SCAN", "before_relaxation": {"source": "a calculated one from the Alexandria database", "space_group": "Cmmm", "cell": {"a": 5.426, "b": 16.345, "c": 7.744}, "sites": [["Ca", "4k", 0, 0, 0.2545], ["Ca", "8n", 0, 0.3351, 0.2495], ["In", "2b", 0.5, 0, 0], ["In", "4i", 0, 0.1676, 0], ["In", "4j", 0, 0.1732, 0.5], ["Sn", "2c", 0.5, 0, 0.5]]}}, "values": {"formation_energy_eV_per_atom": -0.596, "energy_above_hull_meV_per_atom": 36, "cohesive_energy_eV_per_atom": 2.91, "band_gap_eV": 0.0, "states_at_fermi_level_per_eV_per_atom": 0.45, "unenhanced_sommerfeld_coefficient_mJ_per_K2_per_mol_of_atoms": 1.05, "density_g_per_cm3": 4.57, "volume_Å3_per_atom": 28.24, "magnetic_order": "none", "formation_energy_with_spin_orbit_eV_per_atom": -0.601, "band_gap_with_spin_orbit_eV": 0.0, "states_at_fermi_level_with_spin_orbit_per_eV_per_atom": 0.44, "dimensions_of_bonding": 3, "is_polar": false, "nearest_neighbours_Å": {"Ca–In": 3.25, "Ca–Sn": 3.29}, "neighbours": {"Ca1": "2 Sn at 3.30 Å, 6 In (2 at 3.34, 2 at 3.36 and 2 at 3.42 Å) and 6 Ca (1 at 3.73, 4 at 3.83 and 1 at 3.86 Å)", "Ca2": "7 In at 3.25 to 3.34 Å, 1 Sn at 3.29 Å and 6 Ca at 3.79 to 3.92 Å", "In1": "8 Ca (4 at 3.29 and 4 at 3.34 Å)", "In2": "8 Ca (4 at 3.32, 2 at 3.34 and 2 at 3.36 Å)", "In3": "8 Ca (2 at 3.25, 4 at 3.33 and 2 at 3.42 Å) and 2 In at 3.68 Å", "Sn": "8 Ca (4 at 3.29 and 4 at 3.30 Å)"}, "shortest_distances_of_other_pairs_Å": {"In–Sn": 3.8}, "lowest_mixture_of_other_formulas": [{"formula": "CaIn", "space_group": "I4/mmm", "share_of_atoms": 0.5, "formation_energy_eV_per_atom": -0.586, "structure_is_from": "the Materials Project"}, {"formula": "CaIn2", "space_group": "P6_3/mmc", "share_of_atoms": 0.25, "formation_energy_eV_per_atom": -0.594, "structure_is_from": "the Materials Project"}, {"formula": "Ca2Sn", "space_group": "Pnma", "share_of_atoms": 0.25, "formation_energy_eV_per_atom": -0.766, "structure_is_from": "the Materials Project"}], "energy_above_that_mixture_meV_per_atom": 36}, "notes_on_the_results": {"notes": ["The relaxed crystal is itself among the listed phases, one from Alexandria.", "No moments survive from a start with parallel spins."]}, "run_times": {"relaxation_and_ground_state": ["The learned potential PET-MAD, first guess at the structure, which DFT may not use (12 atoms): 10 s on 4 vCPUs (AMD EPYC).", "r²SCAN single point, 2 runs (12 atoms): 15 s (120 k-points, light settings) and 19 s (24 k-points, spin-polarised) on 4 vCPUs (AMD EPYC).", "r²SCAN single point, 2 runs (12 atoms): 8 s (270 k-points) and 11 s (120 k-points, spin-polarised, light settings) on 16 vCPUs (AMD EPYC).", "r²SCAN relaxation, 2 runs (12 atoms): 18 s (144 k-points, 7 steps) and 29 s (270 k-points, 6 steps) on 16 vCPUs (AMD EPYC).", "r²SCAN single point with band energies (12 atoms, 144 k-points, bands at 116 k-points): 21 s on 16 vCPUs (AMD EPYC).", "r²SCAN single point with density of states (12 atoms, 72 k-points, 576-point k-mesh for the density of states): 14 s on 16 vCPUs (AMD EPYC).", "r²SCAN+SOC single point with density of states (12 atoms, 72 k-points, 576-point k-mesh for the density of states): 48 s on 16 vCPUs (AMD EPYC).", "Together these used 43 vCPU-minutes."]}}